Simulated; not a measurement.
{"formula": "Ca5Au4", "space_group": "P2_1/c", "property": "relaxed structure and formation energy", "method": {"name": "r²SCAN", "program": "our DFT code", "known_error": "On alloys and other crystals with few anions or none in our tests, it missed measured formation enthalpies by 0.05 eV per atom and volumes by 1.5% on average. Its competing phases and elements may have used one too. Put on one zero, their energies agreed within 0.13 meV per atom in nine of ten, but about one magnetic run in fifty ended in another state."}, "notes": ["A learned potential took the relaxation's first steps, and DFT finished it. No distortion of lower symmetry was looked for, except any that an order of spins or orbitals brings, so the crystal may be unstable against one.", "The values with spin–orbit coupling rest on a further run, with no atom moved. All the others leave it out. In our tests on six compounds, our DFT code and VASP differed by 0.01 eV per atom on average in the coupling's effect on the formation energy.", "The hull is built from a list of measured and predicted phases of these elements, in the same method. Most of those were relaxed by a learned potential and then loosely by DFT, which in a few left the potential's cell as it was.", "In our tests the cohesive energies of 22 transition metals missed by 0.4 eV per atom on average, and a compound carries its elements' errors in proportion.", "The states at the Fermi level are averaged over about 0.1 eV.", "A label such as Ca1 counts that element's sites, in the structure's order.", "The formation energy is relative to fcc Ca and fcc Au."], "values": {"formation_energy_eV_per_atom": -0.795, "energy_above_hull_meV_per_atom": 0, "cohesive_energy_eV_per_atom": 3.47, "band_gap_eV": 0.0, "states_at_fermi_level_per_eV_per_atom": 0.5, "unenhanced_sommerfeld_coefficient_mJ_per_K2_per_mol_of_atoms": 1.18, "density_g_per_cm3": 6.96, "volume_Å3_per_atom": 26.19, "magnetic_order": "none", "formation_energy_with_spin_orbit_eV_per_atom": -0.806, "band_gap_with_spin_orbit_eV": 0.0, "states_at_fermi_level_with_spin_orbit_per_eV_per_atom": 0.51, "dimensions_of_bonding": 3, "is_polar": false, "nearest_neighbours_Å": {"Au–Au": 2.86, "Ca–Au": 2.96}, "neighbours": {"Ca1": "6 Au (2 at 3.09, 2 at 3.12 and 2 at 3.19 Å) and 8 Ca (4 at 3.52, 2 at 3.71 and 2 at 3.74 Å)", "Ca2": "6 Au at 2.96 to 3.07 Å and 4 Ca (2 at 3.52, 1 at 3.76 and 1 at 3.86 Å)", "Ca3": "7 Au at 3.12 to 3.51 Å and 4 Ca at 3.71 to 3.86 Å", "Au1": "1 Au at 2.86 Å and 8 Ca at 3.04 to 3.50 Å", "Au2": "1 Au at 2.96 Å and 8 Ca at 2.96 to 3.51 Å"}, "lowest_mixture_of_other_formulas": [{"formula": "Ca3Au2", "space_group": "R-3", "share_of_atoms": 0.556, "formation_energy_eV_per_atom": -0.747, "structure_is_by_analogy": true}, {"formula": "CaAu", "space_group": "P2_1/m", "share_of_atoms": 0.444, "formation_energy_eV_per_atom": -0.853, "structure_is_by_analogy": true}], "energy_above_that_mixture_meV_per_atom": -1}, "measured": ["Measured at an unlisted temperature: a = 8.028 Å, b = 8.019 Å, c = 7.727 Å and β = 109.16° (Fornasini and Merlo, Journal of Solid State Chemistry, 1985; COD 1510534). The relaxed volume is 0.3% larger. In the measured cell, the relaxed fractional coordinates put every atom within 0.03 Å of its measured place.", "Measured: volume 26.10 Å³/atom (diffraction)."], "structure": {"cell": {"a": 8.04, "b": 8.04, "c": 7.722, "beta": 109.2}, "sites": [["Ca", "2a", 0, 0, 0], ["Ca", "4e", 0.2564, 0.1712, 0.7523], ["Ca", "4e", 0.3074, 0.6784, 0.9302], ["Au", "4e", 0.0131, 0.631, 0.1288], ["Au", "4e", 0.4183, 0.0321, 0.1425]], "relaxed_in": "r²SCAN", "before_relaxation": {"source": "a measured one from the Crystallography Open Database", "space_group": "P2_1/c", "cell": {"a": 8.028, "b": 8.019, "c": 7.727, "beta": 109.16}, "sites": [["Ca", "2a", 0, 0, 0], ["Ca", "4e", 0.255, 0.168, 0.752], ["Ca", "4e", 0.308, 0.68, 0.931], ["Au", "4e", 0.0116, 0.6301, 0.1288], ["Au", "4e", 0.4192, 0.0329, 0.1433]]}}, "notes_on_the_results": {"notes": ["Another structure of this formula, one built by analogy with a form of Yb₅Au₄, in space group Pnma, is level with the crystal, and has nearly the same volume.", "The relaxed crystal is itself among the listed phases, one from the Materials Project, and the Materials Project or the COD lists a sample in its space group.", "No lower state came from starting with parallel or opposed spins."]}, "run_times": {"relaxation_and_ground_state": ["Our DFT code, r²SCAN single point (18 atoms, 3×3×3 k-mesh, spin-polarised): 20 s on 4 vCPUs (AMD EPYC).", "Our DFT code, r²SCAN single point, 11 runs (18 atoms): from 8 s (72 k-points, light settings) to 37 s (72 k-points, spin-polarised, light settings) on 16 vCPUs, summing to 3.3 min.", "Our DFT code, r²SCAN relaxation (18 atoms, 90 k-points, 4 steps): 22 s on 16 vCPUs (AMD EPYC).", "Our DFT code, r²SCAN single point with band energies (18 atoms, 96 k-points, bands at 167 k-points): 30 s on 16 vCPUs (AMD EPYC).", "Our DFT code, r²SCAN single point with density of states (18 atoms, 40 k-points, 320-point k-mesh for the density of states): 21 s on 16 vCPUs (AMD EPYC).", "Our DFT code, r²SCAN+SOC single point with density of states (18 atoms, 40 k-points, 320-point k-mesh for the density of states): 82 s on 16 vCPUs (AMD EPYC).", "Together these used 95 vCPU-minutes."]}}